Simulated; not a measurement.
{"formula": "Rb2Mg3GeP4", "space_group": "C222", "property": "spin–orbit splittings at the band edges", "method": {"name": "r²SCAN with spin–orbit coupling", "program": "dft", "known_error": "In our tests on 11 semiconductors with no atom heavier than tellurium, r²SCAN's split-off energies were typically 5% under the measured ones (in Carrier and Wei, arXiv:cond-mat/0403409), while its gaps are usually too narrow, and its spin splittings have had only one test against measurement (Sakano et al., arXiv:1205.3005)."}, "notes": ["The bands, and so the gap, were made self-consistent with spin–orbit coupling, with no atom moved.", "Coordinates of k are in the reciprocal axes of the conventional cell.", "The remaining notes are on the crystal's structure and ground state.", "The gap in r²SCAN+rVV10 is typically 20 to 30% too narrow, by our tests."], "values": {"r²SCAN_gap_without_the_coupling_eV": 1.2, "r²SCAN_gap_with_the_coupling_eV": 1.2, "valence_top_at": "near k = (0, 0, 0.42)", "conduction_bottom_at": "near k = (0.52, 0, 0.5)", "valence_spin_splitting_meV": 5, "valence_spin_splitting_coefficient_α_eV_Å": "under 0.05", "conduction_spin_splitting_meV": 6}, "structure": {"cell": {"a": 5.967, "b": 14.132, "c": 5.968}, "sites": [["Rb", "4k", 0.25, 0.25, 0.256], ["Mg", "2a", 0, 0, 0], ["Mg", "2b", 0, 0.5, 0], ["Mg", "2c", 0.5, 0, 0.5], ["Ge", "2d", 0, 0, 0.5], ["P", "8l", 0.2317, 0.0987, 0.7319]], "relaxed_in": "r²SCAN+rVV10", "starting_structure": "a calculated one, made by putting other elements into a structure from the Materials Project or the Crystallography Open Database and relaxing it with the learned potential PET-OMat"}, "ground_state": {"method": "r²SCAN+rVV10", "program": "dft", "energy_above_hull_meV_per_atom": 19, "magnetic_order": "none"}, "notes_on_the_results": {"notes": ["Without the coupling, neither edge is a threefold level that lies clear of the other bands, so no split-off energy is given.", "Spins at the valence edge: the band's two branches lie 4.7 meV apart. The edge lies 0.088 Å⁻¹ from the zone-boundary point k = (0, 0, 0.5), where time reversal makes them meet, and 4.6 meV higher than the band there. Near that point they have no splitting that is linear in k, or one with a coefficient under 0.05 eV Å. The fit gives about 0.039, which is too small to be resolved here.", "Spins at the conduction edge: the band's two branches lie 6.3 meV apart. The edge is a valley away from the k-points at which time reversal makes them meet, so it has no linear coefficient."]}, "run_times": {"this_property": ["r²SCAN single point, 2 runs (10 atoms): 14 s (36 k-points) and 29 s (160 k-points) on 4 vCPUs (Intel Xeon).", "r²SCAN single point with band energies, 3 runs (10 atoms, 36 k-points): from 15 s (bands at 10 k-points) to 33 s (bands at 64 k-points) on 4 vCPUs (Intel Xeon), summing to 71 s.", "r²SCAN+SOC single point with band energies (10 atoms, 36 k-points, with a search for the band edges over many further k-points): 29 s on 16 vCPUs (Intel Xeon).", "Together these used 15 vCPU-minutes."]}}